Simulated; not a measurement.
{"formula": "PrRh4B4", "space_group": "P4_2/nmc", "property": "relaxed structure and formation energy", "method": {"name": "r²SCAN", "program": "our DFT code", "known_error": "On compounds of trivalent lanthanides with 4f in the core in our tests, it missed measured volumes by 1.5% and five formation enthalpies by 0.1 eV per atom on average. Its competing phases and elements may have used one too. Put on one zero, their energies agreed within 0.13 meV per atom in nine of ten, but about one magnetic run in fifty ended in another state."}, "notes": ["A learned potential took the relaxation's first steps, and DFT finished it. No distortion of lower symmetry was looked for, except any that an order of spins or orbitals brings, so the crystal may be unstable against one.", "The hull is built from a list of measured and predicted phases of these elements, in the same method. Most of those were relaxed by a learned potential and then loosely by DFT, which in a few left the potential's cell as it was.", "The states at the Fermi level are averaged over about 0.1 eV.", "The formation energy is relative to double hcp Pr, fcc Rh and α-rhombohedral B.", "A real form can lie above another if it is made at high pressure or temperature. DFT can also misrank two forms, as r²SCAN puts rutile above anatase, and hcp Co above bcc.", "Pr is calculated as trivalent, with its 4f electrons held in the core, so their moment and levels are left out. Its PAW file is pslibrary's, regenerated with an added f projector that was set by agreement with VASP.", "Holding 4f in the core leaves false steps in formation energy from one lanthanide to the next. The energy above the hull mostly cancels these steps. A frozen 4f shell overstates the lanthanides' contraction. In our r²SCAN tests against measured cells, insulators' volumes were typically 2% too large with Pr or Nd and 1 to 2% too small with Dy to Tm, against 0.5% too large with Y, La or Lu."], "values": {"formation_energy_eV_per_atom": -0.583, "energy_above_hull_meV_per_atom": 60, "band_gap_eV": 0.0, "states_at_fermi_level_per_eV_per_atom": 0.52, "unenhanced_sommerfeld_coefficient_mJ_per_K2_per_mol_of_atoms": 1.22, "density_g_per_cm3": 9.18, "volume_Å3_per_atom": 11.98, "magnetic_order_without_4f_moments": "none", "dimensions_of_bonding": 3, "is_polar": false, "nearest_neighbours_Å": {"B–B": 1.81, "Rh–B": 2.22, "Pr–Rh": 3.0}, "neighbours": {"Pr": "12 Rh (4 at 3.00 and 8 at 3.18 Å) and 12 B (8 at 3.05 and 4 at 3.15 Å)", "Rh": "5 B (2 at 2.22, 2 at 2.24 and 1 at 2.27 Å), 6 Rh at 2.66 to 3.13 Å and 3 Pr (1 at 3.00 and 2 at 3.18 Å)", "B": "1 B at 1.81 Å, 5 Rh (2 at 2.22, 2 at 2.24 and 1 at 2.27 Å) and 3 Pr (2 at 3.05 and 1 at 3.15 Å)"}, "lowest_mixture_of_other_formulas": [{"formula": "Pr2Rh9B6", "space_group": "P6/mmm", "share_of_atoms": 0.708, "formation_energy_eV_per_atom": -0.684, "structure_is_by_analogy": true}, {"formula": "Pr2RhB10", "space_group": "Pbam", "share_of_atoms": 0.181, "formation_energy_eV_per_atom": -0.612, "structure_is_from": "Alexandria"}, {"formula": "RhB", "space_group": "P6_3/mmc", "share_of_atoms": 0.111, "formation_energy_eV_per_atom": -0.435, "structure_is_from": "the Materials Project"}], "energy_above_that_mixture_meV_per_atom": 60}, "structure": {"origin_choice": 2, "cell": {"a": 5.353, "c": 7.524}, "sites": [["Pr", "2a", 0.75, 0.25, 0.75], ["Rh", "8g", 0.25, 0.502, 0.6077], ["B", "8g", 0.25, 0.0808, 0.9035]], "relaxed_in": "r²SCAN", "before_relaxation": {"source": "a calculated one from the Materials Project", "space_group": "P4_2/nmc", "origin_choice": 2, "cell": {"a": 5.392, "c": 7.574}, "sites": [["Pr", "2a", 0.75, 0.25, 0.75], ["Rh", "8g", 0.25, 0.5015, 0.6072], ["B", "8g", 0.25, 0.0815, 0.9021]]}}, "notes_on_the_results": {"notes": ["Another structure of this formula, one built by analogy with a form of PrIr₄B₄, in space group P4_2/n, lies 60 meV per atom below the crystal. That structure has a formation energy of −0.643 eV per atom and 12.7 Å³ per atom, and is listed with 18 atoms in its primitive cell. On its own mesh of k-points, that structure's gap is zero in r²SCAN.", "The relaxed crystal is itself among the listed phases, one from the Materials Project, and the Materials Project or the COD lists a sample in its space group.", "No lower state came from starting with parallel or opposed spins."]}, "run_times": {"relaxation_and_ground_state": ["The learned potential PET-OMat, first guess at the structure, which DFT may not use (18 atoms): 10 s on 4 vCPUs (Intel Xeon).", "Our DFT code, r²SCAN single point, 8 runs (18 atoms): from 12 s (150 k-points, light settings) to 30 s (150 k-points, spin-polarised, light settings) on 4 vCPUs (AMD EPYC), summing to 2.8 min.", "Our DFT code, r²SCAN single point, 3 runs (18 atoms, 150 k-points, spin-polarised, light settings): 8 to 17 s each on 16 vCPUs (AMD EPYC), summing to 38 s.", "Our DFT code, r²SCAN relaxation (18 atoms, 245 k-points, 5 steps): 10 s on 16 vCPUs (AMD EPYC).", "Our DFT code, r²SCAN single point with band energies (18 atoms, 216 k-points, bands at 100 k-points): 12 s on 16 vCPUs (AMD EPYC).", "Together these used 28 vCPU-minutes."]}}